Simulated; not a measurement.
{"formula": "Mg3Ti2O7", "space_group": "Cmc2_1", "property": "spin–orbit splittings at the band edges", "method": {"name": "r²SCAN with spin–orbit coupling", "program": "dft", "known_error": "In our tests on 11 semiconductors with no atom heavier than tellurium, r²SCAN's split-off energies were typically 5% under the measured ones (in Carrier and Wei, arXiv:cond-mat/0403409), while its gaps are usually too narrow, and its spin splittings have had only one test against measurement (Sakano et al., arXiv:1205.3005)."}, "notes": ["The bands, and so the gap, were made self-consistent with spin–orbit coupling, with no atom moved.", "Coordinates of k are in the reciprocal axes of the conventional cell.", "The remaining notes are on the crystal's structure and ground state.", "In a wide-gap oxide of Ti, V, Nb, Ta, Mo or W, the gap in r²SCAN is typically 0 to 15% below the measured edge of absorption, by our tests."], "values": {"r²SCAN_gap_without_the_coupling_eV": 3.35, "r²SCAN_gap_with_the_coupling_eV": 3.34, "valence_top_at": "Γ", "conduction_bottom_at": "near k = (0.04, 0.13, 0)", "valence_spin_splitting_meV": 0, "valence_spin_splitting_coefficient_α_eV_Å": "under 0.05", "conduction_spin_splitting_meV": 10}, "structure": {"cell": {"a": 17.729, "b": 5.131, "c": 5.316}, "sites": [["Mg", "4a", 0, 0.2411, 0], ["Mg", "8b", 0.1945, 0.2566, 0.1171], ["Ti", "8b", 0.1061, 0.2579, 0.5587], ["O", "4a", 0, 0.1358, 0.6073], ["O", "8b", 0.0798, 0.422, 0.2179], ["O", "8b", 0.1324, 0.0626, 0.8476], ["O", "8b", 0.2062, 0.3721, 0.4913]], "relaxed_in": "r²SCAN", "starting_structure": "a calculated one from the Alexandria database"}, "ground_state": {"method": "r²SCAN", "program": "dft", "energy_above_hull_meV_per_atom": 72, "magnetic_order": "none"}, "notes_on_the_results": {"notes": ["Without the coupling, neither edge is a threefold level that lies clear of the other bands, so no split-off energy is given.", "Spins at the valence edge: the band's two branches lie within 1 meV of each other. Near Γ they have no splitting that is linear in k, or one with a coefficient under 0.05 eV Å.", "Spins at the conduction edge: the band's two branches lie 10 meV apart. The edge lies 0.154 Å⁻¹ from Γ, where time reversal makes them meet, and 12 meV lower than the band there. That is more than the splitting, so the edge has been moved by something else, and no linear coefficient describes it."]}, "run_times": {"this_property": ["r²SCAN+SOC single point with band energies (24 atoms, 36 k-points, with a search for the band edges over many further k-points): 64 s on 16 vCPUs (AMD EPYC)."]}}